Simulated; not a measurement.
{"formula": "K2Na2IO6", "space_group": "C2/m", "property": "relaxed structure and formation energy", "method": {"name": "r²SCAN", "program": "dft", "known_error": "On oxides and halides in our tests, it missed measured formation enthalpies by 0.07 eV per atom and volumes by 1% on average. Its competing phases and elements may have used any of our builds. Put on one zero, their energies agreed within 0.13 meV per atom in nine of ten, but about one magnetic run in fifty ended in another state."}, "notes": ["A learned potential took the relaxation's first steps, and DFT finished it. No distortion of lower symmetry was looked for, except any that an order of spins or orbitals brings, so the crystal may be unstable against one.", "The values with spin–orbit coupling rest on a further run, with no atom moved and the spins started along c. All the others leave it out.", "The hull is built from a list of measured and predicted phases of these elements, in the same method. Most of those were relaxed by a learned potential and then loosely by DFT, which in a few left the potential's cell as it was.", "A label such as O1 counts that element's sites, in the structure's order.", "The formation energy is relative to bcc K, bcc Na, solid I₂ and O₂ molecules.", "Our list of phases has no other structure of this formula, so none was compared.", "r²SCAN can choose the wrong magnetic order, or give one to a crystal that really has none."], "caution": "Some of these results are doubtful; see the notes after them.", "structure": {"cell": {"a": 5.973, "b": 9.734, "c": 6.426, "beta": 111.51}, "sites": [["K", "4g", 0, 0.1838, 0], ["Na", "4h", 0, 0.3452, 0.5], ["I", "2c", 0, 0, 0.5], ["O", "4i", 0.1895, 0, 0.324], ["O", "8j", 0.1985, 0.1385, 0.6819]], "relaxed_in": "r²SCAN", "before_relaxation": {"source": "a calculated one from the Alexandria database", "space_group": "C2/m", "cell": {"a": 6.11, "b": 9.856, "c": 6.507, "beta": 111.5}, "sites": [["K", "4g", 0, 0.1849, 0], ["Na", "4h", 0, 0.3431, 0.5], ["I", "2c", 0, 0, 0.5], ["O", "4i", 0.1909, 0, 0.3253], ["O", "8j", 0.1956, 0.1381, 0.6829]]}}, "values": {"formation_energy_eV_per_atom": -1.226, "energy_above_hull_meV_per_atom": 80, "cohesive_energy_eV_per_atom": 3.24, "band_gap_eV": 0.14, "gap_is_direct": false, "least_direct_gap_eV": 0.2, "density_g_per_cm3": 3.32, "volume_Å3_per_atom": 15.8, "magnetic_order": "ferromagnetic", "kind_of_order_is_decided_in_this_method": false, "net_moment_μB_per_formula_unit": 1.0, "formation_energy_with_spin_orbit_eV_per_atom": -1.218, "band_gap_with_spin_orbit_eV": 0.14, "dimensions_of_bonding": 3, "is_polar": false, "nearest_neighbours_Å": {"I–O": 1.87, "Na–O": 2.33, "K–O": 2.66}, "neighbours": {"K": "6 O (2 at 2.66, 2 at 2.75 and 2 at 2.78 Å)", "Na": "6 O (2 at 2.33, 2 at 2.41 and 2 at 2.49 Å)", "I": "6 O (2 at 1.87 and 4 at 1.89 Å) [IO₆ octahedron]", "O1": "1 I at 1.87 Å, 2 Na at 2.33 Å and 2 K at 2.66 Å", "O2": "1 I at 1.89 Å, 2 Na at 2.41 and 2.49 Å and 2 K at 2.75 and 2.78 Å"}, "shortest_distances_of_other_pairs_Å": {"Na–Na": 3.01, "K–K": 3.25, "K–Na": 3.5}, "lowest_mixture_of_other_formulas": [{"formula": "K3IO5", "space_group": "P3_121", "share_of_atoms": 0.491, "formation_energy_eV_per_atom": -1.256, "structure_is_by_analogy": true}, {"formula": "Na5IO6", "space_group": "C2/m", "share_of_atoms": 0.436, "formation_energy_eV_per_atom": -1.462, "structure_is_from": "the Materials Project"}, {"formula": "KO2", "space_group": "P2_1/c", "share_of_atoms": 0.054, "formation_energy_eV_per_atom": -0.941, "structure_is_from": "the Materials Project"}, {"formula": "O2", "space_group": "C2/m", "share_of_atoms": 0.018, "formation_energy_eV_per_atom": -0.028, "structure_is_from": "the Materials Project"}], "energy_above_that_mixture_meV_per_atom": 80}, "notes_on_the_results": {"notes": ["Another state ties with parallel spins, which are shown by convention.", "Through its 6 O, Na shares edges with 3 Na and 3 I. Through its 6 O, I shares edges with 6 Na. That count leaves out K.", "The magnetic order is undecided, since the lowest states are too close to rank with confidence.", "The gap depends on the order: in r²SCAN and on the same k-points, another state, with opposed spins and no net moment, has a gap that is 0.06 eV wider.", "The band gap is indirect, from a point near k = (0.28, 1, 0.06) to the zone-boundary point k = (0, 0, 0.5). Both edges of the gap belong to the minority spin. The least direct gap within one spin lies at the zone-boundary point k = (0.5, 0.5, 0). Here k is in the reciprocal axes of the conventional cell.", "Spin–orbit coupling changes the gap by at most a third, and on average narrows the direct gaps by under a third of the least one, so the bands are taken not to be inverted by it.", "In r²SCAN, a gap as narrow as this crystal's is often half the real one, or less."]}, "run_times": {"relaxation_and_ground_state": ["The learned potential PET-MAD, first guess at the structure, which DFT may not use (11 atoms): 14 s on 4 vCPUs (AMD EPYC).", "r²SCAN single point, 8 runs (11 atoms): from 9 s (84 k-points, light settings) to 27 s (84 k-points, spin-polarised, light settings) on 4 vCPUs (Intel Xeon), summing to 2.4 min.", "r²SCAN single point, 18 runs (spin-polarised): from 8 s (22 atoms, 45 k-points, light settings) to 18 s (11 atoms, 294 k-points) on 16 vCPUs, summing to 3.8 min.", "r²SCAN relaxation (11 atoms, 100 k-points, spin-polarised, 5 steps): 10 s on 16 vCPUs (AMD EPYC).", "r²SCAN single point with band energies, 2 runs (11 atoms, 294 k-points, spin-polarised): 25 s (bands at 228 k-points) and 32 s (bands at 71 k-points) on 16 vCPUs (Intel Xeon).", "r²SCAN single point with band energies (11 atoms, 84 k-points, bands at 17 k-points, spin-polarised): 31 s on 4 vCPUs (Intel Xeon).", "r²SCAN+SOC single point with band energies, 2 runs (11 atoms, 84 k-points): 14 s (bands at 17 k-points) and 33 s (with a search for the band edges over many further k-points) on 16 vCPUs.", "Together these used 1.7 vCPU-hours."]}}